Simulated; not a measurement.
{"formula": "Na2DyPuO6", "space_group": "R3", "property": "band gap", "method": {"name": "HSE06, without phonons or spin–orbit coupling", "program": "our DFT code", "known_error": "We have no test on such magnets, and in our tests on four magnetic dioxides of actinides HSE06 missed the measured gap by 0.3 eV on average."}, "notes": ["Whether the gap is direct is judged in the zone of the magnetic cell, which is twice as large as the crystal's primitive cell and folds its bands.", "Real 4f levels can lie within the gap, and absorb light below it.", "Spin–orbit coupling, which is left out, splits a partly filled f shell, and may change this gap markedly.", "The remaining notes are on the crystal's structure and ground state.", "Dy is calculated as trivalent, with its 4f electrons held in the core, so their moment and levels are left out. Its PAW file is pslibrary's, regenerated with an added f projector that was set by agreement with VASP.", "A partly filled 5f shell has several states in r²SCAN, and a calculation can end in one that is up to 0.1 eV per atom above the lowest, with another gap and another ranking of the magnetic orders.", "r²SCAN puts the filled 5f levels of plutonium too high and the empty ones too low, so the real gap may be much wider than r²SCAN's, as it was by 1.5 to 2 eV in our tests of three dioxides.", "The ground state's values with spin–orbit coupling are our DFT code's without it, plus the changes that VASP finds in r²SCAN, since our DFT code can't add it with our PAW files that hold 4f electrons in the core.", "r²SCAN can choose the wrong magnetic order, or give one to a crystal that really has none."], "caution": "The crystal's structure or ground state is in some doubt; see the notes after the results.", "values": {"band_gap_eV": 3.27, "gap_type": "indirect", "least_direct_gap_eV": 3.33, "band_gap_with_spin_orbit_eV": null}, "structure": {"cell": {"a": 5.74, "c": 14.467}, "sites": [["Na", "3a", 0, 0, 0], ["Na", "3a", 0, 0, 0.5015], ["Dy", "3a", 0, 0, 0.7326], ["Pu", "3a", 0, 0, 0.2299], ["O", "9b", 0.0162, 0.4138, 0.973], ["O", "9b", 0.0843, 0.7223, 0.8148]], "relaxed_in": "r²SCAN", "starting_structure": "a calculated one from the Alexandria database"}, "ground_state": {"method": "r²SCAN", "program": "our DFT code", "energy_above_hull_meV_per_atom": 35, "band_gap_eV": 2.13, "band_gap_with_spin_orbit_eV": 1.66, "magnetic_order_without_4f_moments": "antiferromagnetic"}, "notes_on_the_results": {"notes": ["HSE06 with spin–orbit coupling isn't set up here for magnets. The change that the coupling makes in VASP's r²SCAN would leave a gap of 2.79 eV, but what it does to this partly filled shell there needn't hold in HSE06.", "The remaining notes are on the crystal's structure and ground state.", "The ground state's moments on plutonium are the spins alone, without the orbital moments that spin–orbit coupling brings. The real moments on plutonium, and their order, may be quite different, or they may vanish.", "The ground state's band edges weren't searched for again with spin–orbit coupling, so its gap with that may be too wide."]}, "run_times": {"this_property": ["Our DFT code, HSE06 single point with band energies, 2 runs (20 atoms, 32 k-points, bands at 2 k-points, spin-polarised): 2.3 to 4.3 min each on 16 vCPUs.", "Our DFT code, PBEsol+U single point, 2 runs (20 atoms, 16 k-points, spin-polarised): 13 to 17 s each on 4 vCPUs (Intel Xeon).", "Our DFT code, PBEsol+U search for the lowest filling of the orbitals (20 atoms, 16 k-points, spin-polarised, light settings): 58 s on 4 vCPUs (Intel Xeon).", "Together these used 1.9 vCPU-hours."]}}